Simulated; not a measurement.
{"formula": "Zr6Tl2H", "space_group": "Fm-3m", "property": "plasma frequency and Fermi velocity", "method": {"name": "r²SCAN", "program": "The DFT code and BoltzTraP2 26.3.1", "known_error": "In our tests on 28 metals, its plasma frequencies missed the measured ones by 13% in the median and were mostly too high, most of all in the magnets Fe and FeSn, at 1.7 and 2.6 times the measured."}, "notes": ["BoltzTraP2 interpolated the bands from 120 irreducible k-points. The sums over the Fermi surface are at 300 K, without spin–orbit coupling. The plasma frequency is Drude's, unscreened. All electrons are taken to have one mean free path λ, which isn't calculated. Correlations that make electrons heavier are left out."], "values": {"plasma_frequency_eV": 3.06, "rms_fermi_velocity_1e5_m_per_s": 3.86, "resistivity_times_mean_free_path_1e-16_ohm_m2": 21.6}, "structure": {"cell": {"a": 8.971}, "sites": [["Zr", "24e", 0.2505, 0, 0], ["Tl", "8c", 0.25, 0.25, 0.25], ["H", "4a", 0, 0, 0]], "relaxed_in": "r²SCAN", "starting_structure": "a calculated one from the Alexandria database"}, "ground_state": {"method": "r²SCAN", "program": "dft", "energy_above_hull_meV_per_atom": 8, "magnetic_order": "none"}, "notes_on_the_results": {"notes": ["On their own k-mesh, these sums have 0.48 states per eV and atom at the Fermi level."]}, "run_times": {"this_property": ["r²SCAN single point with band energies, 3 runs (9 atoms, 6×6×6 k-mesh): from 12 s (bands at 22 k-points) to 26 s (bands at 120 k-points) on 4 vCPUs (Intel Xeon), summing to 55 s.", "r²SCAN single point with band energies, 2 runs (9 atoms, 6×6×6 k-mesh, bands at 320 k-points): 15 to 25 s each on 16 vCPUs (Intel Xeon).", "BoltzTraP2, band interpolation and Boltzmann transport, 3 runs (9 atoms): from 3 s (6 bands, 22 irreducible k-points) to 4 s (8 bands, 120 irreducible k-points) on 4 vCPUs (AMD EPYC), summing to 10 s.", "Together these used 15 vCPU-minutes."]}}